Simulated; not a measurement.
{"material": "amorphous C₈₀Si₂₀ at 3.013 g/cm³", "nominal_atomic_percent": {"C": 80.0, "Si": 20.0}, "how_its_cells_were_made": "Learned potentials (NEPs) cooled 6 melts of about 100 atoms (starting temperature 4400 to 4800 K) at 10 to 170 K/ps, at the stated density. Of several coolings of each, the amorphous one of lowest energy was annealed by the learned potential PET-MAD. The amorphous ones were 5 from NEP89. VASP, in r²SCAN+rVV10 without spin, then relaxed each glass's atoms at 0 K. Springs hindered gas molecules from forming while it was hot. The density is an input. So fast a quench leaves far more dangling bonds than a real film has, and the composition may really crystallise or unmix.", "remarks": ["Some of these results are doubtful; see the notes after them."], "cell": "Number 4 of 5. One cell's values scatter about the glass's.", "atoms_in_the_cell": {"C": 80, "Si": 20}, "structure": {"method": "A learned potential's quench, last relaxed in r²SCAN+rVV10 by our DFT code.", "cubic_cell_side_angstrom": 9.432, "positions_angstrom": {"C": [[8.62, 3.51, 4.61], [8.9, 9.02, 2.42], [2.66, 2.45, 8.72], [5.6, 0.65, 0.08], [6.21, 4.11, 8.79], [0.85, 6.76, 3.21], [7.19, 3.48, 8.05], [2.33, 7.7, 6.21], [2.18, 7.22, 3.13], [4.35, 7.09, 8.08], [7.68, 2.16, 0.72], [4.78, 3.87, 8.77], [6.58, 0.65, 4.07], [7.42, 7.02, 6.13], [6.54, 5.19, 0.27], [6.46, 8.73, 4.88], [2.48, 4.05, 6.75], [1.45, 4.09, 5.65], [0.97, 1.48, 1.35], [2.12, 7.52, 7.75], [3.6, 2.93, 6.59], [7.6, 6.16, 9.18], [3.09, 6.41, 8.03], [5.2, 6.63, 7.13], [0.42, 3.01, 5.41], [8.96, 9.07, 5.34], [3.33, 9.34, 1.08], [9.42, 2.37, 4.04], [7.87, 8.02, 5.09], [3.23, 6.66, 4.17], [2.33, 0.38, 4.13], [7.27, 3.35, 5.16], [3.92, 5.6, 3.27], [5.27, 5.77, 0.76], [8.53, 3.99, 8.14], [3.85, 2.32, 3.75], [8.26, 7.15, 3.95], [9.1, 7.49, 2.8], [0.84, 7.15, 8.41], [0.75, 5.32, 3.65], [4.01, 2.75, 8.09], [1.42, 5.28, 5.03], [4.23, 4.89, 0.12], [6.02, 8.95, 6.35], [2.33, 1.05, 8.09], [1.7, 3.57, 8.2], [2.89, 5.52, 9.33], [9.06, 0.02, 8.55], [0.73, 0.14, 1.9], [3.75, 8.29, 5.83], [4.65, 5.51, 6.49], [6.87, 7.51, 8.56], [4.85, 9.13, 1.07], [2.45, 6.26, 5.51], [8.7, 5.29, 8.55], [0.33, 2.14, 6.67], [1.54, 4.45, 2.6], [0.28, 3.01, 7.97], [1.65, 4.86, 8.89], [7.44, 5.8, 5.58], [4.95, 3.12, 5.96], [2.86, 1.82, 5.94], [3.17, 5.46, 6.72], [8.15, 5.89, 4.39], [5.39, 4.48, 5.97], [5.49, 7.84, 3.97], [3.78, 2.6, 2.22], [0.61, 5.75, 8.66], [1.73, 1.2, 6.69], [7.56, 8.85, 1.54], [0.2, 8.18, 9.17], [4.57, 9.18, 6.56], [6.73, 4.59, 5.64], [6.82, 0.63, 7.03], [6.43, 7.45, 7.08], [2.99, 1.5, 4.58], [8.74, 4.78, 3.77], [8.2, 3.16, 1.54], [6.29, 1.83, 0.79], [4.19, 7.71, 4.63]], "Si": [[2.63, 5.8, 1.8], [4.41, 0.88, 8.0], [2.16, 8.93, 9.02], [2.76, 1.76, 1.02], [6.01, 9.09, 2.55], [5.57, 2.89, 2.03], [3.17, 3.94, 3.32], [5.65, 6.11, 2.89], [5.26, 7.52, 0.12], [1.36, 9.11, 5.51], [8.42, 7.35, 0.98], [5.7, 2.33, 4.34], [7.24, 9.28, 9.0], [8.48, 0.76, 3.94], [7.31, 4.58, 2.18], [6.58, 2.4, 6.71], [9.28, 1.67, 9.33], [2.31, 8.96, 2.56], [0.41, 2.97, 2.32], [8.64, 0.59, 6.84]]}}, "density": {"method": "It's an input.", "g_per_cm3": 3.01}, "pressure": {"method": "The static pressure at that density, in r²SCAN+rVV10 by our DFT code.", "known_error": "It was within 1.5 GPa of VASP's in 19 films. It depends on the quench, and isn't a prediction of a deposited film's stress.", "gpa": 7.8}, "thermal_conductivity": {"method": "Calculated by the harmonic theory of Allen and Feldman, in r²SCAN+rVV10 without spin, by our plane-wave PAW DFT code. That relaxed the cell's atoms again at its volume, to 0.003 eV/Å, and found its force constants by perturbation theory, at 500 eV and the k-point (¼, ¼, ¼). They were interpolated to 4×4×4 wavevectors. The long-ranged forces of the Born charges are left out in this cell, and the levels there are smeared by 0.05 eV. A mode's diffusivity sums its couplings to the others by the heat flux, and we gave that sum's delta function a Gaussian's standard deviation of 2.4 meV, which is four spacings of the lower half of the modes. The modes have Bose–Einstein statistics, and the structure is frozen at every temperature. Anharmonicity, the long free paths of sound waves, any electrons' heat and a film's interfaces are left out.", "known_error": "It failed its check, and can read far too low. For 17 films of silicon nitride, silicon and carbon at room temperature, it gave a median 0.7 of the measured value, and 0.4 to 1.0 for eight in ten. It told them apart no better than one constant does. Hydrogenated silicon came out at a third of the measured value, and a bulk diamond-like carbon at under a tenth. Three carbon films read 0.8 to 1.5 at room temperature, and 0.4 to 0.9 at 100 K.", "cautions": ["Some of these results are doubtful; see the notes after them."], "at_300_k_w_per_m_k": 1.44, "along_x_y_and_z_at_300_k_w_per_m_k": [1.69, 1.44, 1.18], "by_temperature_w_per_m_k": {"100 K": 0.451, "150 K": 0.781, "200 K": 1.06, "250 K": 1.27, "300 K": 1.44, "400 K": 1.67, "500 K": 1.81, "600 K": 1.9}, "notes_on_the_results": {"cautions": ["In this cell, halving or doubling the Gaussian changes the value at 100 K by 28%.", "Its response to a field was very uneven, or off by over 10% by the program's estimate, so it was run again without the field."]}}, "notes_on_the_results": {"remarks": ["1 of the 6 melts ended with crystallites or stacked layers, and is left out."]}, "run_times": ["r²SCAN+rVV10 relaxation, perturbation theory with a field and Allen–Feldman sums in our DFT code (100 atoms): 491 s on 16 vCPUs (AMD EPYC).", "r²SCAN+rVV10 relaxation, perturbation theory and Allen–Feldman sums in our DFT code (100 atoms): 314 s on 16 vCPUs (AMD EPYC)."]}